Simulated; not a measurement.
{"formula": "BiSbSe3", "space_group": "Pnma", "property": "point defect", "of": {"defect": "Sn on Bi's site"}, "method": {"name": "r²SCAN+rVV10 supercell at one k-point, searched from several starting structures in PBEsol, corrected for its size, and set against HSE06's band edges", "program": "VASP 6.6.1, with our DFT code for the band edges and the permittivity, and pydefect 0.10.1 for the correction", "known_error": "Twenty donors' levels were 0.15 eV from measured ones on average, but the seven deeper than 0.1 eV were 0.4 off and the worst 1.4; formation energies were 0.5 eV off for Schottky and Frenkel pairs, nearly all in halides, and a like calculation of neutral oxygen vacancies was 0.8 eV off."}, "notes": ["Charges from +1 to −1 were calculated, in a supercell of 60 atoms whose images lie 11.6 Å apart. There, at one mean-value k-point, away from Γ, VASP relaxed nine defect structures with PBEsol, and then, with r²SCAN+rVV10, the best at each charge that the defect held. A relaxation stops, often at its first step in the second functional, once it is predicted to gain under 4 meV more in the first or 8 meV in the second, and that gain is counted. One that runs out of steps may have up to 50 meV left. The size correction (after Kumagai and Oba) uses a static permittivity of 16 to 128 by axis.", "Only the nearest neighbours are listed, so longer bonds may be left out.", "The remaining notes are on the crystal's structure and ground state.", "The ground state's band edges weren't searched for again with spin–orbit coupling, so its gap with that may be too wide. The ground state's two gaps alone don't show whether spin–orbit coupling has inverted the bands.", "Without spin–orbit coupling, the gap in r²SCAN+rVV10 of a compound of Pb, Bi or Po can be far wider than the real one, as it is in PbTe and Bi₂Te₃.", "With spin–orbit coupling a gap in r²SCAN+rVV10 is usually too narrow, unless the bands are inverted, so it needn't be nearer the real one than the gap without."], "structure": {"cell": {"a": 11.902, "b": 4.065, "c": 11.578}, "sites": [["Bi", "4c", 0.0098, 0.25, 0.1671], ["Sb", "4c", 0.3517, 0.25, 0.9546], ["Se", "4c", 0.0543, 0.25, 0.6293], ["Se", "4c", 0.2105, 0.25, 0.3049], ["Se", "4c", 0.3728, 0.25, 0.5556]], "relaxed_in": "r²SCAN+rVV10", "starting_structure": "a calculated one from the Materials Project"}, "values": {"host_band_gap_eV": 1.34, "stable_charges": [1, -1], "further_charges_may_be_stable": true, "transition_levels": [{"charges": "+1/-1", "above_valence_band_eV": 0.49, "below_conduction_band_eV": 0.85}], "formation_energy_with_fermi_level_at_valence_band_top_eV": {"+1": 0.07, "0": 0.56, "-1": 1.05}, "formation_energy_with_fermi_level_in_mid_gap_eV": 0.38, "growth_for_these_energies": {"favours_the_defect": "most", "chemical_potentials_from_elements_at_0_K_eV": {"Sn": -0.58, "Bi": -0.54}, "in_equilibrium_with": ["the phases into which the crystal would decompose, in its place", "solid Bi₂Se₃ from the Materials Project", "solid SnSe₂ from the Materials Project", "solid SnSe from the Materials Project"]}, "capture_of_a_carrier": {"charge_before": 0, "captures": "electron", "zero_phonon_line_eV": 0.85, "relaxation_energy_eV": 0.23, "mean_phonon_energy_meV": 17, "huang_rhys_factor": 13.6, "classical_barrier_to_nonradiative_capture_eV": 0.42, "emission_peak_if_radiative_eV": 0.62, "emission_width_at_300_K_eV": 0.26}}, "ground_state": {"method": "r²SCAN+rVV10", "program": "our DFT code", "energy_above_hull_meV_per_atom": 5, "magnetic_order": "none"}, "notes_on_the_results": {"notes": ["Aligned by the mean electrostatic potential, HSE06's valence-band top lies 0.18 eV below r²SCAN+rVV10's, and its conduction-band bottom 0.10 eV above r²SCAN+rVV10's, whose gap is 1.06 eV with the supercell's settings. These values leave out spin–orbit coupling, which narrows the ground state's gap by 0.29 eV. Unless it is said below, a deep level stays put while those edges move, so its depth changes by that edge's shift.", "The level (+1/−1) takes more than one electron at once, but there the charge 0 lies 0.01 eV higher, so near that a negative U isn't shown.", "At a charge of −1, it has 6 Se at 2.80 to 3.27 Å, where Bi had 6 Se at 2.78 to 3.20 Å. At a charge of +1, it has 6 Se at 2.66 to 3.10 Å, where Bi had 6 Se at 2.78 to 3.20 Å, and lies 0.3 Å off the site.", "These energies put the crystal 5 meV per atom above its competing phases of other formulas, which is within the functional's error, so it is taken as level with them, which narrows the chemical potentials' range or fixes them.", "At a charge of 0 the defect can capture an electron from the conduction-band bottom, which frees 0.85 eV. The atoms then move, by 4.2 amu^½ Å in mass-weighted distance, and give 0.23 eV to phonons, so the emission peaks at 0.62 eV. Of that relaxation, 0.09 eV is the correction for the cell's size, mostly for the ions' polarisation beyond it. The motion and its forces are only those within the cell. By the forces that set off that motion, the phonons' mean energy is 17 meV, and so the Huang–Rhys factor is 14. That makes the band 0.15 eV wide at half its height in the cold, and 0.26 eV at 300 K. The two states' parabolas cross 0.42 eV up, which is the classical barrier to capture without light. Any error in HSE06's gap passes into these energies. This capture is at the level (0/−1), 0.49 eV above the valence-band top and 0.85 eV below the conduction-band bottom. That isn't among the levels above, since the state at a charge of 0 misses being stable by 0.01 eV where it comes nearest. In that state, with one unpaired electron and 41% of the atoms' spin on one Sn and one Se, it has 6 Se at 2.72 to 3.23 Å, where Bi had 6 Se at 2.78 to 3.20 Å. Stiff modes rule the phonons' mean energy, so the Huang–Rhys factor is a lower bound. In our tests in GaN, this method's emission peaks were 0.15 to 0.9 eV too low.", "With the Fermi level less than 0.29 eV below the conduction-band bottom its energy is below zero, so it would form until it had pushed the Fermi level back."]}, "run_times": {"this_property": ["Our DFT code, r²SCAN single point (20 atoms, 20 k-points): 20 s on 4 vCPUs (Intel Xeon 6975P-C).", "Our DFT code, r²SCAN single point (20 atoms, 84 k-points): 15 s on 16 vCPUs (AMD EPYC).", "Our DFT code, r²SCAN single point with band energies, 3 runs (20 atoms, 20 k-points): from 13 s (bands at 22 k-points) to 21 s (bands at 54 k-points) on 16 vCPUs (AMD EPYC), summing to 50 s.", "Our DFT code, r²SCAN single point with band energies, 3 runs (20 atoms): from 18 s (20 k-points, bands at 10 k-points) to 28 s (32 k-points, bands at 4 k-points) on 4 vCPUs, summing to 72 s.", "Our DFT code, HSE06 single point with band energies (20 atoms, 32 k-points, bands at 3 k-points): 4.4 min on 32 vCPUs (AMD EPYC).", "Our DFT code, r²SCAN DFPT Γ-point phonons, permittivity and Born charges with their ground state (20 atoms, 40 k-points, further k-points of its own for the field's response): 49 min on 4 vCPUs (AMD EPYC 7R43).", "pydefect, finite-size charge corrections, 10 runs: 2 to 4 s each on 4 vCPUs (AMD EPYC), summing to 29 s.", "Its runs, timed or not, include those on the perfect crystal, and any on an element, but not those behind its hull of competing phases."]}}